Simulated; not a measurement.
{"formula": "SrLaMgTaO6", "space_group": "Pc", "property": "point defect", "of": {"defect": "Sr vacancy"}, "method": {"name": "HSE06 supercell at one k-point, with the atoms held where r²SCAN left them after a search in PBEsol, and corrected for its size", "program": "VASP 6.6.1, with our DFT code for the band gap and the permittivities, and pydefect 0.10.1 for the correction", "known_error": "This sort of defect wasn't checked systematically, but donors' levels deeper than 0.1 eV were 0.3 eV from measured ones on average, and anion vacancies' 0.5 eV; it binds localised holes less deeply than our study in r²SCAN, by up to 2 eV in the widest gaps."}, "notes": ["Charges from +2 to −2 were calculated, in a supercell of 80 atoms whose images lie 11.3 Å apart. There, at one mean-value k-point, away from Γ, VASP relaxed 59 defect structures with PBEsol, and then, with r²SCAN, the best at each charge that the defect held. A relaxation stops, often at its first step in the second functional, once it is predicted to gain under 4 meV more in the first or 8 meV in the second, and that gain is counted. One that runs out of steps may have up to 50 meV left. The size correction (after Kumagai and Oba) uses a static permittivity of 23 to 25 by axis.", "At a charge of 0 or above, the vacancy's holes can bond the anions around it in many ways. So further starting structures brought those anions together, or moved one towards the empty site. The most promising new structures, if any, were also relaxed in r²SCAN, and count where it finds them clearly lower. A still lower one isn't ruled out. Much of the conduction-band bottom lies on La, whose 4f levels r²SCAN misplaces, so the defect's levels are less sure than usual.", "Each charge's spin was chosen at a k-point that splits degenerate levels, and in PBEsol unless another came close there, so a higher one may be the true one. Only the nearest neighbours are listed, so longer bonds may be left out.", "In such a compound of Ta, HSE06's gap may be too wide as well as too narrow, and the levels' depths err with it.", "The remaining notes are on the crystal's structure and ground state.", "In a wide-gap oxide of Ti, V, Nb, Ta, Mo or W, the gap in r²SCAN is typically 0 to 15% below the measured edge of absorption, by our tests."], "caution": "Some of these results are doubtful; see the notes after them.", "structure": {"cell": {"a": 5.629, "b": 5.666, "c": 9.751, "beta": 125.24}, "sites": [["Sr", "2a", 0, 0.2248, 0], ["La", "2a", 0.4856, 0.2854, 0.4982], ["Mg", "2a", 0.2448, 0.248, 0.7501], ["Ta", "2a", 0.7448, 0.247, 0.2497], ["O", "2a", 0.0004, 0.4804, 0.7882], ["O", "2a", 0.068, 0.0427, 0.2914], ["O", "2a", 0.4407, 0.4652, 0.2169], ["O", "2a", 0.5013, 0.0345, 0.7092], ["O", "2a", 0.5651, 0.2691, 0.0067], ["O", "2a", 0.9074, 0.2355, 0.4943]], "relaxed_in": "r²SCAN", "starting_structure": "a calculated one from the Materials Project"}, "values": {"host_band_gap_eV": 5.8, "stable_charges": null, "transition_levels": [{"charges": "+2/+1", "above_valence_band_eV": 1.04, "below_conduction_band_eV": 4.76}, {"charges": "+1/-1", "above_valence_band_eV": null, "below_conduction_band_eV": null}, {"charges": "-1/-2", "above_valence_band_eV": 1.13, "below_conduction_band_eV": 4.67}]}, "ground_state": {"method": "r²SCAN", "program": "our DFT code", "energy_above_hull_meV_per_atom": 0, "magnetic_order": "none"}, "notes_on_the_results": {"notes": ["VASP then ran HSE06 on five of the defect's structures and on the perfect cell, with the atoms held. Those are the states that were stable in r²SCAN or might become so, and the hybrid hasn't tested any other charge. The valence-band top is the perfect cell's highest level, moved by r²SCAN's step from its k-point to the true top, and the gap of 5.8 eV is HSE06's by our DFT code. These values leave out spin–orbit coupling, which narrows the ground state's gap by 0.04 eV.", "At a charge of 0 it was run only without spin, between two states that have spin. So a lower state there may have been missed, and the level that skips it isn't settled.", "As the Fermi level rises through the gap, the defect's charge seems to go from +2 to +1, then −1, then −2. (+2/+1) lies 1.04 eV above the valence-band top and 4.76 eV below the conduction-band bottom. (+1/−1) isn't settled, and came out 1.07 eV above the valence-band top and 4.73 eV below the conduction-band bottom. It takes more than one electron at once, but there the charge 0 lies 0.08 eV higher, so near that a negative U isn't shown. (−1/−2) lies 1.13 eV above the valence-band top and 4.67 eV below the conduction-band bottom.", "Counting from the valence-band top, the study from r²SCAN's energies, in the same gap, has (+2/−1) unsettled at 0.90 eV; (−1/−2) at 1.46 eV. That study's energy at a charge of −1 isn't plain r²SCAN's, whose self-interaction tends to spread a carrier. The trapped hole's energy is taken from its orbital, as calculated in the same structure without that carrier.", "At a charge of −2, its 8 nearest O (at first 2.50 to 2.83 Å away) move about 0.1 Å outwards. At a charge of −1, with one unpaired electron and 76% of the atoms' spin on one O, its 8 nearest O (at first 2.50 to 2.83 Å away) move about 0.1 Å outwards. At a charge of +1, with one unpaired electron and 71% of the atoms' spin on one O, one O atom nearby moves 1.9 Å towards the site, and then has 1 O at 1.37 Å. At a charge of +2, with two unpaired electrons and 93% of the atoms' spin on two O, one O atom nearby moves 2.2 Å, into the empty site, and then has 1 O at 1.24 Å.", "At a charge of +2, HSE06 leaves a force of 1.9 eV/Å, net of any in the perfect cell, on an atom, so that state might gain up to some tenths of an eV by relaxing. With self-interaction taken out, the study in r²SCAN traps a hole 1.46 eV from the valence-band top, at a charge of −1. Methods can differ by half an eV or more on such a carrier, even on one structure."]}, "run_times": {"this_property": ["Our DFT code, r²SCAN single point (20 atoms, 36 k-points): 13 s on 4 vCPUs (Intel Xeon).", "Our DFT code, HSE06 single point with band energies (20 atoms, 24 k-points, bands at 2 k-points): 91 s on 16 vCPUs (AMD EPYC).", "Our DFT code, r²SCAN single point with band energies (20 atoms, 80 k-points, bands at 4 k-points): 25 s on 4 vCPUs (Intel Xeon).", "Our DFT code, r²SCAN DFPT Γ-point phonons, permittivity and Born charges with their ground state (20 atoms, 36 k-points, further k-points of its own for the field's response): 65 s on 16 vCPUs (AMD EPYC).", "pydefect, finite-size charge corrections, 53 runs: 2 to 4 s each on 4 vCPUs, summing to 2.0 min.", "Its runs, timed or not, include those on the perfect crystal, and the semilocal search for the defect's structures."]}}